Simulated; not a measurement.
{"material": "amorphous Zr₀.₈Sr₀.₂O₁.₈ on monolayer MoS₂", "family": "amorphous insulators on monolayer channels", "design": {"channel": "MoS2", "host": "Zr", "guest": "Sr", "share": 0.2, "nitrogen": 0}, "what": "one periodic stack of amorphous Zr₀.₈Sr₀.₂O₁.₈ and monolayer MoS₂, with two interfaces", "formula": "Mo12Sr8Zr32H8O76S24", "method": "A stack is periodic, with one perfect trigonal prismatic sheet of 12 formula units between the two faces of a film of the insulator. The film was melted and quenched alone by the learned potential PET-MAD, with every mass set to 25 u, and four hydrogens on each face, which extra anions balance (two H₂O in an oxide). Restraints kept it within 21 Å, the anions apart, and each hydrogen on an anion near its face. That potential, with D3's dispersion, laid the sheet on the film and set the stack's height. Then r²SCAN+rVV10 relaxed its atoms for up to about eight steps at Γ, and r²SCAN at one other k-point lined up the sheet and the film's middle by the potentials at their atoms. The insulator's edges are medians over 6 cells of the glass alone, which PET-MAD quenched and r²SCAN relaxed. They are from PBE0 with 1/ε∞ of exact exchange, in one snapshot of PET-MAD's zero-point and 300 K vibrations. The sheet is cut from the 2H crystal, as r²SCAN+rVV10 relaxes that. Its edges are the free sheet's in HSE06, each moved as spin–orbit coupling moves r²SCAN's. The code is our DFT code, but for the crystal, the spin–orbit shifts and the glass's ε∞, which are VASP's.", "check_against_measurements": {"summary": "This method failed its check, against 20 barriers for holes by photoemission on MoS₂ and WS₂ of one or more layers. A change of insulator was 1.31 eV off (root mean square), where 0.5 was allowed and predicting no change gives 1.28. The values were 1.0 eV off, and the worst, one each of TiO₂ and ZnO, 2.5 eV. Three changes of channel on silica were 0.95 eV off, against 0.57. Six conduction edges by internal photoemission were from 0.4 eV too low to 1.4 eV too high. These figures are from before hydrogen was tethered to the anions in the melt. The channel's gap, which the barrier for electrons subtracts, is unchecked, as are the density, the permittivity and the bonds.", "properties": {}}, "caveats": ["The barriers rest on the dipoles of the film's faces, which the potential and the assumed amount of hydrogen set, and the standard errors leave that out. The potential feels no long-range field, and nothing keeps a film unpolarised. So a stack's barriers are for the film's middle, between faces whose own can differ by 2 eV. An insulator that is grown on a sheet may meet it quite differently, and its screening of the sheet's gap isn't included.", "A stack has a gap if r²SCAN gives it over 0.3 eV at its one k-point. The others are averaged in, and the mean is unsound if they are the majority.", "By our own rule, a cell is partly crystallised if its cations' strongest Bragg peak is over half a perfect crystal's. Glassy ones have 0.15 to 0.4 of it, and some lie between.", "The hybrid's gaps of these glasses can miss those of real films by about 2 eV either way. Silica's is 9.9 eV against a measured 8.9 (Afanas'ev and Stesmans, 2000).", "The quick quench leaves defects in some films, such as molecules of water, or silicon with under four anions."], "against_photoemission": "This very pair wasn't compared. In the check's ZrO₂ on monolayer MoS₂, the barrier for holes is 1.51 eV below one group's measured value. In the check's ZrO₂ on multilayer MoS₂, the barrier for holes is 0.23 eV above one group's measured value. Those two groups' measurements conflict by about 1.7 eV, once the calculated change with thickness is allowed for. This design may miss by another amount.", "this_stack": {"electron_barrier_ev": 2.36, "hole_barrier_ev": 1.378, "r2scan_gap_at_one_k_point_ev": 2.075}, "mean_of_all_stacks": {"electron_barrier_ev": 2.738, "hole_barrier_ev": 1.001, "percent_with_a_gap": 100.0}, "partly_crystallised": false, "strongest_bragg_peak_of_the_cations": 0.357, "closest_pair_across_without_hydrogen": {"atoms": "S–O", "angstrom": 2.83}, "hydrogens_on_no_anion": 0, "oxygens_with_two_or_more_hydrogens": 2, "quench_ps": 14.7, "structure_from_learned_potential": {"lattice_angstrom": [[11.0, 0.0, 0.0], [-5.5, 9.526, 0.0], [0.0, 0.0, 26.143]], "sites_fractional": [["Mo", 0.172, 0.6676, 0.0509], ["S", 0.8384, 0.3334, 0.9922], ["S", 0.8394, 0.3357, 0.1112], ["Mo", 0.3396, 0.0021, 0.0513], ["S", 0.0056, 0.668, 0.9915], ["S", 0.0056, 0.667, 0.1103], ["Mo", 0.1722, 0.1681, 0.0507], ["S", 0.8398, 0.8349, 0.9923], ["S", 0.8386, 0.8345, 0.1109], ["Mo", 0.3381, 0.5008, 0.0509], ["S", 0.0044, 0.1679, 0.9919], ["S", 0.0061, 0.1679, 0.1106], ["Mo", 0.5053, 0.8358, 0.0515], ["S", 0.1702, 0.4994, 0.992], ["S", 0.1725, 0.5017, 0.1107], ["Mo", 0.5066, 0.3344, 0.0506], ["S", 0.1726, 0.0012, 0.9918], ["S", 0.1731, 0.0031, 0.1102], ["Mo", 0.6733, 0.6679, 0.0512], ["S", 0.3394, 0.3349, 0.9911], ["S", 0.3403, 0.3349, 0.1096], ["Mo", 0.8382, 0.0011, 0.0515], ["S", 0.5065, 0.6687, 0.9925], ["S", 0.5055, 0.6678, 0.1104], ["Mo", 0.6719, 0.1688, 0.0523], ["S", 0.3393, 0.8354, 0.9918], ["S", 0.3379, 0.8349, 0.1106], ["Mo", 0.8389, 0.5007, 0.051], ["S", 0.5067, 0.1675, 0.9921], ["S", 0.5048, 0.1692, 0.1109], ["Mo", 0.0059, 0.8345, 0.0514], ["S", 0.673, 0.5018, 0.9915], ["S", 0.6719, 0.5008, 0.1105], ["Mo", 0.0048, 0.3343, 0.0517], ["S", 0.6718, 0.004, 0.993], ["S", 0.6719, 0.0014, 0.1114], ["O", 0.7558, 0.2991, 0.7127], ["Zr", 0.5821, 0.5593, 0.7754], ["Sr", 0.0887, 0.5499, 0.3711], ["O", 0.7405, 0.131, 0.8013], ["O", 0.4892, 0.8361, 0.8101], ["O", 0.7561, 0.6291, 0.6007], ["O", 0.3218, 0.623, 0.8913], ["O", 0.6748, 0.8648, 0.5942], ["O", 0.2368, 0.0074, 0.5214], ["O", 0.3191, 0.6712, 0.6877], ["Zr", 0.4753, 0.7527, 0.6371], ["O", 0.9212, 0.438, 0.7981], ["Zr", 0.6747, 0.0396, 0.5547], ["O", 0.3088, 0.5428, 0.3724], ["O", 0.01, 0.0037, 0.6205], ["Zr", 0.5963, 0.1522, 0.6658], ["Zr", 0.2267, 0.6292, 0.5115], ["O", 0.5779, 0.2251, 0.3301], ["O", 0.9465, 0.8267, 0.5443], ["Zr", 0.1732, 0.1582, 0.7781], ["Zr", 0.9669, 0.6782, 0.4981], ["Zr", 0.2407, 0.4565, 0.6944], ["O", 0.4092, 0.3451, 0.3016], ["O", 0.779, 0.2496, 0.5287], ["Zr", 0.0504, 0.969, 0.3988], ["O", 0.8947, 0.0929, 0.5437], ["O", 0.1937, 0.9077, 0.6329], ["Zr", 0.4564, 0.6538, 0.3262], ["O", 0.1856, 0.6617, 0.8079], ["Zr", 0.6548, 0.9341, 0.4166], ["Zr", 0.9564, 0.7737, 0.6236], ["Sr", 0.5506, 0.2027, 0.7967], ["O", 0.3637, 0.6166, 0.2563], ["O", 0.106, 0.7085, 0.557], ["O", 0.3393, 0.8444, 0.4926], ["O", 0.815, 0.561, 0.2825], ["Zr", 0.9518, 0.2034, 0.3689], ["Zr", 0.0761, 0.0542, 0.54], ["O", 0.0228, 0.0323, 0.4642], ["Zr", 0.3834, 0.0308, 0.4639], ["O", 0.844, 0.9909, 0.3808], ["O", 0.5285, 0.0362, 0.4098], ["Zr", 0.6409, 0.947, 0.7619], ["Zr", 0.6216, 0.4243, 0.3101], ["O", 0.6952, 0.4647, 0.3843], ["Zr", 0.5099, 0.731, 0.8673], ["O", 0.0094, 0.999, 0.813], ["Zr", 0.6291, 0.3186, 0.5298], ["Zr", 0.2006, 0.203, 0.2974], ["O", 0.6368, 0.7285, 0.4251], ["O", 0.1493, 0.7351, 0.3082], ["O", 0.3435, 0.728, 0.5778], ["O", 0.7052, 0.7776, 0.78], ["O", 0.166, 0.0105, 0.2939], ["O", 0.0328, 0.2323, 0.2983], ["Sr", 0.3024, 0.373, 0.4318], ["Sr", 0.2022, 0.7884, 0.7268], ["O", 0.6284, 0.8634, 0.6903], ["O", 0.5103, 0.5561, 0.8469], ["Zr", 0.8226, 0.9819, 0.6517], ["Sr", 0.6575, 0.7052, 0.523], ["O", 0.1828, 0.4105, 0.6206], ["Zr", 0.678, 0.2541, 0.3969], ["O", 0.9518, 0.7019, 0.7674], ["Zr", 0.9628, 0.2597, 0.4944], ["O", 0.0916, 0.6291, 0.4565], ["O", 0.4396, 0.2036, 0.6702], ["Sr", 0.3652, 0.9666, 0.3302], ["Zr", 0.8342, 0.5082, 0.7335], ["Zr", 0.9966, 0.7568, 0.2818], ["O", 0.6868, 0.8662, 0.9038], ["O", 0.4606, 0.5541, 0.6269], ["O", 0.9217, 0.7614, 0.4369], ["O", 0.5059, 0.4067, 0.5544], ["O", 0.5225, 0.0288, 0.7292], ["O", 0.06, 0.44, 0.5326], ["O", 0.7683, 0.1333, 0.6311], ["O", 0.0664, 0.3388, 0.4259], ["O", 0.4017, 0.4922, 0.7425], ["Zr", 0.3125, 0.9021, 0.5717], ["Zr", 0.3042, 0.3971, 0.5665], ["O", 0.6812, 0.4507, 0.7924], ["O", 0.7806, 0.508, 0.5038], ["O", 0.4926, 0.9634, 0.6206], ["O", 0.9197, 0.8151, 0.3426], ["O", 0.6696, 0.3323, 0.6103], ["O", 0.233, 0.3341, 0.2232], ["Sr", 0.2729, 0.39, 0.8742], ["O", 0.958, 0.6165, 0.6678], ["O", 0.6155, 0.6123, 0.3253], ["O", 0.8625, 0.3291, 0.3581], ["O", 0.2508, 0.1977, 0.5909], ["O", 0.8691, 0.0652, 0.7271], ["Zr", 0.9163, 0.8577, 0.7591], ["O", 0.3419, 0.2264, 0.8174], ["O", 0.79, 0.1572, 0.4326], ["O", 0.632, 0.914, 0.4936], ["Zr", 0.9252, 0.2595, 0.7646], ["O", 0.5063, 0.0874, 0.538], ["O", 0.0957, 0.2871, 0.8022], ["O", 0.1465, 0.1763, 0.3737], ["O", 0.3576, 0.5445, 0.5078], ["Sr", 0.9477, 0.4057, 0.6189], ["O", 0.0438, 0.4098, 0.7114], ["O", 0.6706, 0.5284, 0.7032], ["O", 0.5363, 0.2517, 0.4577], ["O", 0.2405, 0.9825, 0.4072], ["O", 0.162, 0.2657, 0.5127], ["O", 0.5268, 0.8466, 0.3498], ["O", 0.005, 0.8084, 0.2094], ["O", 0.1971, 0.2438, 0.7031], ["O", 0.8628, 0.8228, 0.6821], ["Zr", 0.2273, 0.1076, 0.6597], ["Zr", 0.7565, 0.6759, 0.3865], ["Zr", 0.5978, 0.47, 0.6314], ["O", 0.1396, 0.9882, 0.7287], ["H", 0.2957, 0.6422, 0.246], ["H", 0.0712, 0.8901, 0.1908], ["H", 0.2896, 0.435, 0.2318], ["H", 0.1427, 0.3207, 0.2131], ["H", 0.2373, 0.6576, 0.838], ["H", 0.0895, 0.5843, 0.8115], ["H", 0.8641, 0.435, 0.8265], ["H", 0.7812, 0.9305, 0.8925]]}, "structure_after_r2scan": {"lattice_angstrom": [[11.0, 0.0, 0.0], [-5.5, 9.526, 0.0], [0.0, 0.0, 26.143]], "sites_fractional": [["Mo", 0.1941, 0.6852, 0.0486], ["S", 0.8609, 0.3517, 0.9898], ["S", 0.8609, 0.3532, 0.1095], ["Mo", 0.361, 0.019, 0.0492], ["S", 0.0274, 0.6858, 0.989], ["S", 0.0282, 0.6848, 0.1085], ["Mo", 0.1941, 0.1856, 0.0492], ["S", 0.8621, 0.8527, 0.9895], ["S", 0.8605, 0.852, 0.109], ["Mo", 0.3603, 0.5191, 0.049], ["S", 0.0274, 0.1859, 0.9895], ["S", 0.0273, 0.1845, 0.1092], ["Mo", 0.5278, 0.8531, 0.0489], ["S", 0.1917, 0.5165, 0.9896], ["S", 0.1947, 0.5197, 0.1091], ["Mo", 0.5281, 0.3529, 0.0486], ["S", 0.1939, 0.0187, 0.9896], ["S", 0.1943, 0.0191, 0.1089], ["Mo", 0.695, 0.6863, 0.0489], ["S", 0.3602, 0.3522, 0.989], ["S", 0.3618, 0.3529, 0.1084], ["Mo", 0.8604, 0.0184, 0.0491], ["S", 0.5276, 0.6857, 0.9896], ["S", 0.5277, 0.686, 0.1086], ["Mo", 0.6942, 0.186, 0.05], ["S", 0.361, 0.8528, 0.989], ["S", 0.3605, 0.8519, 0.1086], ["Mo", 0.8614, 0.5193, 0.049], ["S", 0.5283, 0.1854, 0.9894], ["S", 0.5269, 0.1865, 0.109], ["Mo", 0.0274, 0.8518, 0.0494], ["S", 0.6953, 0.5198, 0.9891], ["S", 0.6944, 0.5193, 0.1086], ["Mo", 0.0271, 0.3519, 0.0499], ["S", 0.6948, 0.0214, 0.9901], ["S", 0.694, 0.0185, 0.1093], ["O", 0.7533, 0.2935, 0.7129], ["Zr", 0.5758, 0.5511, 0.7757], ["Sr", 0.0804, 0.5435, 0.3708], ["O", 0.7356, 0.1274, 0.8011], ["O", 0.4896, 0.8363, 0.8125], ["O", 0.7484, 0.6214, 0.602], ["O", 0.3343, 0.6312, 0.8932], ["O", 0.6675, 0.8578, 0.5946], ["O", 0.225, 0.9972, 0.5216], ["O", 0.3144, 0.6656, 0.6887], ["Zr", 0.4697, 0.7477, 0.6376], ["O", 0.9176, 0.434, 0.7984], ["Zr", 0.6662, 0.0329, 0.5554], ["O", 0.3002, 0.5341, 0.3712], ["O", 0.0053, 0.9981, 0.622], ["Zr", 0.5902, 0.1473, 0.6669], ["Zr", 0.2188, 0.6223, 0.5121], ["O", 0.5717, 0.2215, 0.3306], ["O", 0.9404, 0.8209, 0.546], ["Zr", 0.1643, 0.1518, 0.7788], ["Zr", 0.961, 0.6728, 0.4989], ["Zr", 0.2368, 0.4516, 0.6944], ["O", 0.4022, 0.3397, 0.3019], ["O", 0.769, 0.2395, 0.5273], ["Zr", 0.0379, 0.9634, 0.4024], ["O", 0.889, 0.0893, 0.5482], ["O", 0.1869, 0.9005, 0.6337], ["Zr", 0.449, 0.6473, 0.3258], ["O", 0.1844, 0.6613, 0.8096], ["Zr", 0.645, 0.927, 0.4166], ["Zr", 0.9474, 0.7668, 0.625], ["Sr", 0.5399, 0.1911, 0.801], ["O", 0.3562, 0.6091, 0.2558], ["O", 0.0988, 0.6997, 0.5578], ["O", 0.3318, 0.838, 0.4932], ["O", 0.811, 0.5591, 0.283], ["Zr", 0.9423, 0.1954, 0.3686], ["Zr", 0.0687, 0.0484, 0.5418], ["O", 0.0048, 0.0321, 0.4662], ["Zr", 0.3749, 0.0249, 0.4649], ["O", 0.8338, 0.9807, 0.3802], ["O", 0.519, 0.0305, 0.41], ["Zr", 0.6358, 0.9431, 0.7621], ["Zr", 0.6163, 0.4203, 0.3097], ["O", 0.6871, 0.4598, 0.3845], ["Zr", 0.5215, 0.7329, 0.8677], ["O", 0.0004, 0.9929, 0.8139], ["Zr", 0.6226, 0.3121, 0.5306], ["Zr", 0.1941, 0.1973, 0.2973], ["O", 0.6249, 0.7202, 0.4244], ["O", 0.1432, 0.7311, 0.3075], ["O", 0.3374, 0.7216, 0.5783], ["O", 0.6971, 0.771, 0.781], ["O", 0.1628, 0.0073, 0.2899], ["O", 0.0241, 0.2256, 0.2982], ["Sr", 0.2942, 0.3671, 0.4319], ["Sr", 0.1949, 0.7809, 0.7269], ["O", 0.6227, 0.8599, 0.6904], ["O", 0.5122, 0.5528, 0.8481], ["Zr", 0.8172, 0.9782, 0.6511], ["Sr", 0.6561, 0.7025, 0.5229], ["O", 0.1755, 0.4034, 0.6204], ["Zr", 0.6701, 0.2483, 0.3973], ["O", 0.9439, 0.6967, 0.7681], ["Zr", 0.955, 0.2485, 0.4944], ["O", 0.0859, 0.6269, 0.4563], ["O", 0.435, 0.2017, 0.6706], ["Sr", 0.3575, 0.9634, 0.3304], ["Zr", 0.8278, 0.5017, 0.7347], ["Zr", 0.9922, 0.7552, 0.2815], ["O", 0.7018, 0.8702, 0.9034], ["O", 0.4506, 0.5446, 0.63], ["O", 0.9073, 0.7575, 0.4401], ["O", 0.4997, 0.4015, 0.5557], ["O", 0.5157, 0.0245, 0.7305], ["O", 0.05, 0.4316, 0.5308], ["O", 0.759, 0.1273, 0.6319], ["O", 0.0577, 0.3305, 0.4258], ["O", 0.3911, 0.4836, 0.7461], ["Zr", 0.3052, 0.8947, 0.5726], ["Zr", 0.2987, 0.3906, 0.5669], ["O", 0.6723, 0.4393, 0.7927], ["O", 0.7758, 0.5013, 0.5051], ["O", 0.4844, 0.9569, 0.6219], ["O", 0.9203, 0.8093, 0.3448], ["O", 0.6635, 0.3256, 0.6108], ["O", 0.2147, 0.3295, 0.2241], ["Sr", 0.2722, 0.3944, 0.8705], ["O", 0.9515, 0.6109, 0.669], ["O", 0.6101, 0.6082, 0.3249], ["O", 0.8545, 0.3226, 0.3584], ["O", 0.2445, 0.1909, 0.5916], ["O", 0.8646, 0.0598, 0.7272], ["Zr", 0.9083, 0.8525, 0.7596], ["O", 0.3325, 0.2211, 0.8185], ["O", 0.7815, 0.1485, 0.4319], ["O", 0.6279, 0.9102, 0.494], ["Zr", 0.9187, 0.2548, 0.7637], ["O", 0.4962, 0.0808, 0.5393], ["O", 0.0887, 0.2823, 0.8019], ["O", 0.1361, 0.1668, 0.3733], ["O", 0.3491, 0.5374, 0.5081], ["Sr", 0.942, 0.3998, 0.6184], ["O", 0.0407, 0.407, 0.7113], ["O", 0.6642, 0.5227, 0.7042], ["O", 0.5284, 0.2455, 0.4587], ["O", 0.2305, 0.9801, 0.4088], ["O", 0.1561, 0.259, 0.5134], ["O", 0.5154, 0.8388, 0.35], ["O", 0.0032, 0.8106, 0.2083], ["O", 0.1912, 0.2379, 0.7034], ["O", 0.8532, 0.8166, 0.6826], ["Zr", 0.2217, 0.1018, 0.6606], ["Zr", 0.7485, 0.6714, 0.3865], ["Zr", 0.5893, 0.4617, 0.6328], ["O", 0.1322, 0.9823, 0.7294], ["H", 0.2936, 0.6412, 0.2446], ["H", 0.0726, 0.9018, 0.1961], ["H", 0.2784, 0.4307, 0.2316], ["H", 0.1212, 0.3178, 0.2256], ["H", 0.2404, 0.6638, 0.8394], ["H", 0.0894, 0.5825, 0.8143], ["H", 0.8595, 0.4283, 0.827], ["H", 0.7922, 0.9267, 0.8875]]}, "definitions": "The barrier for holes is the channel's valence edge less the insulator's, and that for electrons is the insulator's conduction edge less the channel's. By our own rule, the glass's valence edge passes over one filled level for every 20 anions, which in oxides usually puts it 0.2 to 0.7 eV under the highest, and with nitrogen can put it further. Its conduction edge passes over up to as many empty levels that are spread over fewer than ten atoms.", "run_times": ["r²SCAN and HSE06 on the channel in our DFT code, 2 runs (3 to 12 atoms): 8 to 30 s each on 16 vCPUs (AMD EPYC, Intel Xeon).", "melt, quench and vibrations of the glass with PET-MAD, 6 runs (98 atoms): 1,783 to 4,442 s each on 4 vCPUs (AMD EPYC).", "r²SCAN relaxation of the glass in our DFT code, 6 runs (98 atoms): 86 to 854 s each on 16 vCPUs (AMD EPYC).", "levels of the glass in our DFT code, once with HSE06 and twice with dielectric-dependent PBE0, 6 runs (98 atoms): 192 to 297 s each on 16 vCPUs (AMD EPYC, Intel Xeon).", "melt and quench of the film with PET-MAD, 16 runs (124 atoms): 1,060 to 4,736 s each on 4 vCPUs (AMD EPYC, Intel Xeon).", "relaxation of the sheet on the film with PET-MAD and D3, 16 runs (160 atoms): 455 to 1,430 s each on 4 vCPUs (AMD EPYC, Intel Xeon).", "r²SCAN+rVV10 relaxation of the stack in our DFT code, 16 runs (160 atoms): 55 to 274 s each on 16 vCPUs (AMD EPYC, Intel Xeon)."]}